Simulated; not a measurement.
{"formula": "RuAsP", "space_group": "Pmn2_1", "property": "point defect", "of": {"defect": "interstitial H"}, "method": {"name": "DD-RSH-CAM supercell at one k-point, with the atoms held where r²SCAN left them after a search in PBEsol, and corrected for its size", "program": "VASP 6.6.1, with our DFT code for the band gap and the permittivities, and pydefect 0.10.1 for the correction", "known_error": "Hydrogen's levels were 0.13 eV from measured ones on average in eight semiconductors."}, "notes": ["Charges from +1 to −1 were calculated, in a supercell of 48 atoms whose images lie 10.0 Å apart. There, at one mean-value k-point, away from Γ, VASP relaxed 14 defect structures with PBEsol, and then, with r²SCAN, the best at each charge that the defect held. A relaxation stops, often at its first step in the second functional, once it is predicted to gain under 4 meV more in the first or 8 meV in the second, and that gain is counted. One that runs out of steps may have up to 50 meV left. The size correction (after Kumagai and Oba) uses a static permittivity of 28 to 34 by axis.", "Only its likeliest places were calculated, so a lower one may have been missed. Only the nearest neighbours are listed, so longer bonds may be left out."], "caution": "Some of these results are doubtful; see the notes after them.", "structure": {"cell": {"a": 2.946, "b": 6.063, "c": 5.273}, "sites": [["Ru", "2a", 0, 0.236, 0], ["As", "2a", 0, 0.6229, 0.1542], ["P", "2a", 0, 0.8838, 0.8204]], "relaxed_in": "r²SCAN", "starting_structure": "a calculated one from the Open Quantum Materials Database"}, "values": {"host_band_gap_eV": 0.77, "stable_charges": [1, 0], "further_charges_may_be_stable": true, "transition_levels": [{"charges": "+1/0", "above_valence_band_eV": null, "below_conduction_band_eV": null}]}, "ground_state": {"method": "r²SCAN", "program": "our DFT code", "energy_above_hull_meV_per_atom": 6, "magnetic_order": "none"}, "notes_on_the_results": {"notes": ["VASP then ran DD-RSH-CAM on two of the defect's structures and on the perfect cell, with the atoms held. Those are the states that were stable in r²SCAN or might become so, and the hybrid hasn't tested any other charge. The valence-band top is the perfect cell's highest level, moved by r²SCAN's step from its k-point to the true top, and the gap of 0.8 eV is DD-RSH-CAM's by our DFT code. DD-RSH-CAM's share of exact exchange falls from 100% at short range to 5% at long range, which is the inverse of the crystal's electronic permittivity, and is half way between at 0.3 Å. Where a band edge is made of d levels whose shell isn't full, DD-RSH-CAM's gap can be far too wide: by 1 to 3 eV in the monoxides from MnO to NiO (Liu et al., 2020, J. Phys.: Condens. Matter 32, 015502). In our tests it is 0.7 eV too wide in TiO₂, whose shell is empty, and in LiCoO₂, whose cobalt has no moment, it is 6.5 eV where HSE06 gives 4.2.", "As the Fermi level rises through the gap, the defect's charge goes from +1 to 0. (+1/0) isn't settled: at a charge of 0, not every starting structure settled in the search for a distortion that traps its electron. It isn't known whether the defect can turn negative.", "Counting from the valence-band top, the study from r²SCAN's energies, in HSE06's gap of 1.0 eV, has (+1/0) not settled.", "At a charge of +1, it has 1 Ru at 1.58 Å and 1 As at 1.89 Å.", "These further numbers aren't settled. By DD-RSH-CAM's own states, at +1 and 0, (+1/0) lies 0.49 eV inside the conduction band. The energy of so spread an electron depends on the cell. At its one k-point, the perfect crystal's lowest empty level lies 0.76 eV above the conduction-band bottom, and the electron gains up to 0.12 eV by exchange with itself.", "The remaining notes are on the crystal's structure and ground state.", "In r²SCAN, a gap as narrow as this crystal's is often half the real one, or less."]}, "run_times": {"this_property": ["Our DFT code, r²SCAN DFPT permittivity and Born charges with their ground state (6 atoms, 240 k-points, further k-points of its own for the field's response): 27 s on 16 vCPUs (Intel Xeon).", "Our DFT code, RPA@r²SCAN dielectric matrix at one q-point with its ground state (6 atoms, 4 k-points, 845 empty bands, 150 eV screening cutoff): 19 s on 4 vCPUs (Intel Xeon).", "Our DFT code, DD-RSH-CAM single point (6 atoms, 225 k-points): 87 s on 16 vCPUs (Intel Xeon).", "Our DFT code, DD-RSH-CAM's screened stand-in single point with band energies (6 atoms, 225 k-points, bands at 7 k-points): 1.7 min on 16 vCPUs (Intel Xeon).", "Our DFT code, r²SCAN single point (6 atoms, 108 k-points): 7 s on 4 vCPUs (Intel Xeon).", "Our DFT code, HSE06 single point with band energies (6 atoms, 225 k-points, bands at 7 k-points): 1.9 min on 16 vCPUs (Intel Xeon).", "Our DFT code, r²SCAN single point with band energies (6 atoms, 250 k-points, bands at 4 k-points): 13 s on 4 vCPUs (Intel Xeon).", "Our DFT code, r²SCAN DFPT Γ-point phonons, permittivity and Born charges with their ground state (6 atoms, 240 k-points, further k-points of its own for the field's response): 24 s on 16 vCPUs (AMD EPYC).", "pydefect, finite-size charge corrections, 15 runs: 2 to 3 s each on 4 vCPUs (AMD EPYC), summing to 36 s.", "Its runs, timed or not, include those on the perfect crystal, and the semilocal search for the defect's structures."]}}